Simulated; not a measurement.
{"formula": "MgAl2O4", "space_group": "R3m", "property": "Bader charges", "method": {"name": "r²SCAN, with Bader's analysis of the density", "program": "our DFT code", "known_error": "In our tests on over 100 crystals, our DFT code's and VASP's mean charges of an element differed by 0.01 e in the median, and by about 0.3 e at most, in perchlorates, where our DFT code's match a calculation with all the electrons."}, "notes": ["A Bader charge is not an oxidation state: in a salt it's usually smaller, and in an alloy it also counts how the atoms share the space.", "Our own script averages the atoms' charges, and gives any maximum of the density on a bond between two like atoms of a non-metal or metalloid to those atoms.", "The remaining notes are on the crystal's structure and ground state.", "The gap in r²SCAN is typically 20 to 30% too narrow, by our tests."], "structure": {"cell": {"a": 5.689, "c": 14.059}, "sites": [["Mg", "3a", 0, 0, 0], ["Mg", "3a", 0, 0, 0.3768], ["Al", "3a", 0, 0, 0.6187], ["Al", "9b", 0.1711, 0.8289, 0.8309], ["O", "3a", 0, 0, 0.2385], ["O", "3a", 0, 0, 0.7529], ["O", "9b", 0.1531, 0.8469, 0.0927], ["O", "9b", 0.1731, 0.8269, 0.5744]], "relaxed_in": "r²SCAN", "starting_structure": "a calculated one from the Materials Project"}, "values": {"mean_charges_e": {"Mg": 1.74, "Al": 2.58, "O": -1.73}, "mean_basin_volumes_Å3": {"Mg": 4.5, "Al": 3.4, "O": 13.6}}, "ground_state": {"method": "r²SCAN", "program": "our DFT code", "energy_above_hull_meV_per_atom": 48, "magnetic_order": "none"}, "notes_on_the_results": {"notes": ["The remaining notes are on the crystal's structure and ground state.", "The crystal lies 48 meV per atom above another structure of this formula, a measured one (COD 9005807) in space group Fd-3m."]}, "run_times": {"this_property": ["Our DFT code, r²SCAN single point with Bader charges (14 atoms, 7×7×7 k-mesh): 14 s on 4 vCPUs (AMD EPYC)."]}}